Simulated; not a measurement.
{"formula": "Sr5Ca3Si4", "space_group": "Pm", "property": "Seebeck coefficient against doping and temperature", "of": {"carriers": "holes"}, "method": {"name": "Boltzmann equation at a constant relaxation time, on r²SCAN's bands with spin–orbit coupling", "program": "The DFT code and BoltzTraP2 26.3.1", "known_error": "In our tests on 18 doped crystals with gaps under 1 eV in r²SCAN, it missed 76 measured coefficients by 24 μV/K in the median, and nine in ten by under 100. Our checks add no k-points between the lines that a note describes, so a value can occasionally be off by several times what they show, above all where many bands cross near an edge, as in a supercell."}, "notes": ["Each mass is that of one parabolic band with as many holes and the same conductivity or Seebeck coefficient. Those are of the holes alone, and count the undoped crystal's own among them.", "The values without an axis are for grains of all orientations side by side. In so low a symmetry the axes are the conductivity's principal ones, which are found anew at each doping and temperature.", "While one sign of carrier conducts, the coefficient depends on how the relaxation time changes with energy, and not on its length. The second set of values has scattering in proportion to the density of states, which in doped crystals missed measurements by more, nearly always falling short, and sometimes had the wrong sign.", "The highest power factor is sought among the dopings of 10¹⁷ to 10²¹ per cm³ that give the coefficient the carriers' own sign, and leave the Fermi level within 0.5 eV of the gap.", "Doping only moves the Fermi level in the static crystal's bands, which is crude at 10²¹ per cm³. Phonon drag and polarons are left out, and whether the crystal can be so doped or so heated isn't calculated."], "caution": "Some of these results are doubtful; see the notes after them.", "structure": {"cell": {"a": 8.112, "b": 4.983, "c": 9.218, "beta": 90.7}, "sites": [["Sr", "1a", 0, 0, 0], ["Sr", "1a", 0.1273, 0, 0.3999], ["Sr", "1a", 0.4943, 0, 0.1363], ["Sr", "1b", 0.4601, 0.5, 0.4981], ["Sr", "1b", 0.9493, 0.5, 0.649], ["Ca", "1a", 0.62, 0, 0.7482], ["Ca", "1b", 0.329, 0.5, 0.894], ["Ca", "1b", 0.8246, 0.5, 0.244], ["Si", "1a", 0.2434, 0, 0.7261], ["Si", "1a", 0.7327, 0, 0.4264], ["Si", "1b", 0.2084, 0.5, 0.2074], ["Si", "1b", 0.7077, 0.5, 0.9245]], "relaxed_in": "r²SCAN", "starting_structure": "a calculated one from the Materials Project"}, "values": {"net_doping_per_cm3": [1e+18, 1e+19, 1e+20, 1e+21], "seebeck_coefficient_microvolt_per_K": {"300 K": [596, 398, 206, 50], "600 K": [601, 476, 281, 103], "900 K": [-208, 331, 332, 149]}, "seebeck_coefficient_with_scattering_by_density_of_states_microvolt_per_K": {"300 K": [552, 355, 167, 3], "600 K": [-18, 417, 232, 43], "900 K": [-381, -282, 245, 85]}, "seebeck_coefficient_by_axis_microvolt_per_K": {"best conducting": {"300 K": [606, 408, 214, 53], "600 K": [585, 484, 289, 109], "900 K": [-242, 300, 339, 156]}, "second": {"300 K": [588, 390, 197, 38], "600 K": [634, 461, 265, 80], "900 K": [13, 422, 312, 123]}, "third": {"300 K": [584, 387, 198, 116], "600 K": [492, 525, 336, 178], "900 K": [-377, 151, 397, 220]}}, "conductivity_over_relaxation_time_1e18_per_ohm_m_s": {"300 K": [0.03, 0.3, 2.9, 20], "600 K": [0.023, 0.22, 2.1, 15], "900 K": [0.17, 0.19, 1.5, 11]}, "conductivity_over_relaxation_time_by_axis_1e18_per_ohm_m_s": {"best conducting": {"300 K": [0.043, 0.43, 4.3, 33], "600 K": [0.037, 0.34, 3.3, 25], "900 K": [0.32, 0.32, 2.3, 19]}, "second": {"300 K": [0.043, 0.43, 4.1, 24], "600 K": [0.03, 0.29, 2.7, 18], "900 K": [0.11, 0.2, 1.7, 12]}, "third": {"300 K": [0.0039, 0.038, 0.35, 3.0], "600 K": [0.0038, 0.032, 0.32, 3.1], "900 K": [0.075, 0.048, 0.29, 2.8]}}, "undoped_seebeck_coefficient_microvolt_per_K": {"600 K": -343, "900 K": -272}, "undoped_seebeck_coefficient_with_scattering_by_density_of_states_microvolt_per_K": {"600 K": -559, "900 K": -369}, "undoped_seebeck_coefficient_by_axis_microvolt_per_K": {"best conducting": {"600 K": -402, "900 K": -295}, "second": {"600 K": -5, "900 K": -92}, "third": {"600 K": -546, "900 K": -401}}, "undoped_conductivity_over_relaxation_time_1e18_per_ohm_m_s": {"600 K": 0.013, "900 K": 0.19}, "undoped_conductivity_over_relaxation_time_by_axis_1e18_per_ohm_m_s": {"best conducting": {"600 K": 0.025, "900 K": 0.37}, "second": {"600 K": 0.0076, "900 K": 0.11}, "third": {"600 K": 0.0054, "900 K": 0.091}}, "undoped_carriers_of_each_sign_per_cm3": {"600 K": 1.1e+17, "900 K": 2.2e+18}, "fermi_level_below_the_valence_band_top_eV": {"300 K": [-0.12, -0.06, 0.01, 0.14], "600 K": [-0.29, -0.18, -0.05, 0.1], "900 K": [-0.43, -0.32, -0.15, 0.06]}, "conductivity_mass_in_electron_masses": {"300 K": [0.93, 0.94, 0.97, 1.4], "600 K": [1.3, 1.3, 1.3, 1.8], "900 K": [1.9, 1.9, 1.9, 2.5]}, "seebeck_mass_in_electron_masses": {"300 K": [2.2, 2.2, 2.2, 1.7], "600 K": [2.0, 2.0, 2.0, 1.9], "900 K": [2.1, 2.1, 2.1, 2.0]}, "highest_power_factor_over_relaxation_time_1e10_W_per_m_K2_s": {"300 K": 13, "600 K": 22, "900 K": 27}, "doping_at_that_power_factor_per_cm3": {"300 K": 2e+20, "600 K": 3e+20, "900 K": 6e+20}, "seebeck_coefficient_at_that_power_factor_microvolt_per_K": {"300 K": 166, "600 K": 180, "900 K": 184}, "gap_of_these_bands_eV": 0.67}, "ground_state": {"method": "r²SCAN", "program": "dft", "energy_above_hull_meV_per_atom": 4, "magnetic_order": "none"}, "notes_on_the_results": {"notes": ["The undoped crystal's own electrons and holes change the coefficient by 10 μV/K or more up to 10¹⁸ per cm³ at 600 K and up to 10¹⁹ at 900 K, and the second set's often at heavier doping and lower temperature too. Those values, of which some even have their sign reversed, hang on the gap, and on giving electrons and holes the same relaxation time. r²SCAN usually makes a gap too narrow. HSE06 gives these bands a gap of 0.84 eV.", "The bands have a gap of 0.67 eV, against a gap of 0.67 eV without spin–orbit coupling.", "Within 0.3 eV of their top, the valence bands have maxima at Γ (one valley) and at Γ (one valley, 0.02 eV lower).", "The sums count the calculated bands' states within 1.2 eV of the band edges, with BoltzTraP2's limit on the Fermi function's argument (fd._FD_XMAX) set to 60. For the second set, our script finds the mean squared velocity at each energy in bins of 0.005 meV, on up to eight randomly shifted k-meshes.", "BoltzTraP2 interpolated the bands from 1,128 k-points that symmetry leaves distinct, and misses further points near the edges by about 1 meV. The crystal's lattice planes lie up to 9.2 Å apart, so each k-point near a band edge was put on a line of 16 across the zone, at right angles to those planes. As a check, the sums were repeated with lines of half as many, and with a Fourier series that is smoother from one line to the next, each time with other random shifts. That changes the given tables of Seebeck coefficients and conductivities by 5% or less, with a coefficient's size taken as at least 86 μV/K and at most 500.", "The undoped values hang on the gap, and the coefficient above all on the assumption that electrons and holes have the same relaxation time. At 300 K so few carriers cross the gap that they aren't given.", "The remaining notes are on the crystal's structure and ground state.", "At its size, the gap in r²SCAN is typically 20 to 40% too narrow, by our tests, and can be under half the real one."]}, "run_times": {"this_property": ["r²SCAN+SOC single point with band energies, 4 runs (12 atoms, 54 k-points): from 26 s (bands at 35 k-points) to 37 s (bands at 61 k-points) on 16 vCPUs (AMD EPYC), summing to 2.2 min.", "r²SCAN+SOC single point with band energies, 4 runs (12 atoms, 54 k-points): from 2.2 min (bands at 210 k-points) to 3.7 min (bands at 211 k-points) on 16 vCPUs (Intel Xeon), summing to 12 min.", "BoltzTraP2, band interpolation and Boltzmann transport, 3 runs (12 atoms, 30 bands): from 41 s to 67 s (both of those: 1,128 irreducible k-points) on 4 vCPUs (AMD EPYC), summing to 2.7 min.", "BoltzTraP2, band interpolation and search for valleys (12 atoms, 30 bands, 291 irreducible k-points): 11 s on 4 vCPUs (AMD EPYC).", "Together these used 3.9 vCPU-hours."]}}